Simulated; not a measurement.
{"series": "interstitial H in a stack of amorphous HfO₂ on amorphous InGaZnO₄, by its depth at interface 2, amorphous InGaZnO₄ over amorphous HfO₂", "what_changes": "its depth, and with it the local bonds and strain, and the potential of any built-in field, which in a glass is an accident of this small cell", "about": "These values are gathered from the members' own records, and the series may have further members that aren't given here. A pair of members is compared in the methods that have both. The methods disagree on it if two put it in opposite orders, each by more than any stated margin, and it's otherwise too close to tell if one is within that margin. Signs are counted likewise. A percentage is null where the mean size is within the margin. Agreement between methods doesn't show that they're right.", "quantities": [{"quantity": "the formation energy of charge −1, in eV, with atoms exchanged with their elements and the Fermi level at the valence edge of amorphous InGaZnO₄", "methods_and_checks": ["Plane-wave PAW DFT, with waves that fade out about a cutoff of 510 eV and end at 561, the one k-point (¼, ¼, ¼) and 0.01 eV of Gaussian smearing. The meta-GGA r²SCAN and the screened hybrid HSE06 each relaxed all the atoms, at a fixed lattice. Each cell is a periodic stack of 200 to 350 atoms or so, and a charge's images are corrected for in a model of layered dielectrics. Each charge has the lowest form that a search found near that site with the charge kept at the defect. Where a level lies outside the stack's gap, one of its charges is only metastable, and may lie several eV over a form that gives its carrier to the bands. A layer's band edges are calculated apart, in the same functional on a k-mesh, and lined up by the potential at its inner atoms. They are the bulk material's, and lack a thin layer's confinement, though a monolayer's are those of the lone sheet. A crystal's have r²SCAN's shift from spin–orbit coupling, which nothing else has, and a glass's lie in the tails of its bands. Against 10 measured levels of dangling bonds at Si and SiC under SiO₂, HSE06 was 0.58 eV off on average (28% of the gap). That failed our check, as it did no better between like cases than predicting no change. On Si its +1/0 levels were on average 0.31 eV too low (28%), and its 0/−1 levels 0.13 eV too high (12%). On SiC those of a C adatom over a second-layer C, which may not be the measured centre, were 2.01 eV too high (62%). Against 46 measured levels of main-group defects in bulk crystals, placed in the middle of such stacks' channels, HSE06 gave a value for 43, and was 0.13 eV off on average (7% of the gap). That missed our marks, but beat predicting no change between like cases. Against 24 measured levels of transition metals placed likewise, HSE06 was 0.18 eV off on average (13% of the gap). That passed our check. Against 9 measured levels in insulators, which are less surely assigned, HSE06 gave a value for 7, and was 0.54 eV off on average (8% of the insulator's calculated gap), mostly too low. That missed our marks, but beat predicting no change between like cases. Against 36 measured valence offsets at insulators, HSE06 was 0.73 eV off on average (36% of their size), mostly too low. That missed our marks, but beat predicting no change between like cases. HSE06's isotropic hyperfine couplings were a median of 22% from 9 measured ones. That missed our marks, but beat predicting no change between like cases."], "members": [{"member": "6.2 Å into the amorphous HfO₂ from interface 2, amorphous InGaZnO₄ over amorphous HfO₂ (started beside O254)", "HSE06": 4.17, "HISS": 4.66, "r²SCAN": 3.32}, {"member": "2.4 Å into the amorphous HfO₂ from interface 2, amorphous InGaZnO₄ over amorphous HfO₂ (started beside O186)", "HSE06": 4.38, "HISS": 4.99, "r²SCAN": 3.43}, {"member": "1.4 Å into the amorphous HfO₂ from interface 2, amorphous InGaZnO₄ over amorphous HfO₂ (started beside O244)", "HISS": 4.77, "r²SCAN": 3.34}, {"member": "0.8 Å into the amorphous InGaZnO₄ from interface 2, amorphous InGaZnO₄ over amorphous HfO₂ (started beside O133)", "note": "In HSE06 these atoms have left their sites in the clean stack, by up to 1.7 Å: in charge −1, O98. The energies and levels of such a charge include that rearrangement. In charge −1 the atoms ended in different forms in HSE06 and r²SCAN, so part of their difference is one of structure."}, {"member": "0.9 Å into the amorphous InGaZnO₄ from interface 2, amorphous InGaZnO₄ over amorphous HfO₂ (started beside O107)", "HSE06": 4.47, "HISS": 5.03, "r²SCAN": 3.51}, {"member": "0.9 Å into the amorphous InGaZnO₄ from interface 2, amorphous InGaZnO₄ over amorphous HfO₂ (started beside O204)", "HSE06": 4.47, "HISS": 5.03, "r²SCAN": 3.51}, {"member": "4.6 Å into the amorphous InGaZnO₄ from interface 2, amorphous InGaZnO₄ over amorphous HfO₂ (started beside O234)", "note": "In charge −1 the atoms ended in different forms in HSE06 and r²SCAN, so part of their difference is one of structure. In HSE06's charge 0 and −1 the H is no atom or hydride, but still a proton on an anion, and each electron beyond charge +1 lies on the stack's own atoms beside it.", "HSE06": 2.92, "HISS": 3.66, "r²SCAN": 2.15}, {"member": "6.5 Å into the amorphous InGaZnO₄ from interface 2, amorphous InGaZnO₄ over amorphous HfO₂ (started beside O253)", "HSE06": 3.75, "HISS": 4.29, "r²SCAN": 2.82}]}, {"quantity": "the level +1/−1, in eV over the valence edge of amorphous InGaZnO₄", "methods_and_checks": ["Plane-wave PAW DFT, with waves that fade out about a cutoff of 510 eV and end at 561, the one k-point (¼, ¼, ¼) and 0.01 eV of Gaussian smearing. The meta-GGA r²SCAN and the screened hybrid HSE06 each relaxed all the atoms, at a fixed lattice. Each cell is a periodic stack of 200 to 350 atoms or so, and a charge's images are corrected for in a model of layered dielectrics. Each charge has the lowest form that a search found near that site with the charge kept at the defect. Where a level lies outside the stack's gap, one of its charges is only metastable, and may lie several eV over a form that gives its carrier to the bands. A layer's band edges are calculated apart, in the same functional on a k-mesh, and lined up by the potential at its inner atoms. They are the bulk material's, and lack a thin layer's confinement, though a monolayer's are those of the lone sheet. A crystal's have r²SCAN's shift from spin–orbit coupling, which nothing else has, and a glass's lie in the tails of its bands. Against 10 measured levels of dangling bonds at Si and SiC under SiO₂, HSE06 was 0.58 eV off on average (28% of the gap). That failed our check, as it did no better between like cases than predicting no change. On Si its +1/0 levels were on average 0.31 eV too low (28%), and its 0/−1 levels 0.13 eV too high (12%). On SiC those of a C adatom over a second-layer C, which may not be the measured centre, were 2.01 eV too high (62%). Against 46 measured levels of main-group defects in bulk crystals, placed in the middle of such stacks' channels, HSE06 gave a value for 43, and was 0.13 eV off on average (7% of the gap). That missed our marks, but beat predicting no change between like cases. Against 24 measured levels of transition metals placed likewise, HSE06 was 0.18 eV off on average (13% of the gap). That passed our check. Against 9 measured levels in insulators, which are less surely assigned, HSE06 gave a value for 7, and was 0.54 eV off on average (8% of the insulator's calculated gap), mostly too low. That missed our marks, but beat predicting no change between like cases. Against 36 measured valence offsets at insulators, HSE06 was 0.73 eV off on average (36% of their size), mostly too low. That missed our marks, but beat predicting no change between like cases. HSE06's isotropic hyperfine couplings were a median of 22% from 9 measured ones. That missed our marks, but beat predicting no change between like cases."], "members": [{"member": "in charge +1, 5.6 Å into the amorphous HfO₂ from interface 2, amorphous InGaZnO₄ over amorphous HfO₂; in charge −1, 6.2 Å into the amorphous HfO₂ from interface 2, amorphous InGaZnO₄ over amorphous HfO₂ (started beside O254)", "HSE06": 3.72, "HISS": 4.28, "TASK": 3.07, "r²SCAN": 2.81}, {"member": "in charge +1, 3.7 Å into the amorphous HfO₂ from interface 2, amorphous InGaZnO₄ over amorphous HfO₂; in charge −1, 2.4 Å into the amorphous HfO₂ from interface 2, amorphous InGaZnO₄ over amorphous HfO₂ (started beside O186)", "HSE06": 3.83, "HISS": 4.43, "TASK": 3.08, "r²SCAN": 2.9}, {"member": "in charge +1, 3.3 Å into the amorphous HfO₂ from interface 2, amorphous InGaZnO₄ over amorphous HfO₂; in charge −1, 1.4 Å into the amorphous HfO₂ from interface 2, amorphous InGaZnO₄ over amorphous HfO₂ (started beside O244)", "HSE06": 3.69, "TASK": 2.96, "r²SCAN": 2.77}, {"member": "in charge +1, 1.0 Å into the amorphous InGaZnO₄ from interface 2, amorphous InGaZnO₄ over amorphous HfO₂; in charge −1, 0.8 Å into the amorphous InGaZnO₄ from interface 2, amorphous InGaZnO₄ over amorphous HfO₂ (started beside O133)", "note": "In HSE06 these atoms have left their sites in the clean stack, by up to 1.7 Å: in charge −1, O98. The energies and levels of such a charge include that rearrangement. In charge −1 the atoms ended in different forms in HSE06 and r²SCAN, so part of their difference is one of structure."}, {"member": "in charge +1, 1.0 Å into the amorphous InGaZnO₄ from interface 2, amorphous InGaZnO₄ over amorphous HfO₂; in charge −1, 0.9 Å into the amorphous InGaZnO₄ from interface 2, amorphous InGaZnO₄ over amorphous HfO₂ (started beside O107)", "HSE06": 4.08, "HISS": 4.66, "TASK": 3.4, "r²SCAN": 3.15}, {"member": "in charge +1, 1.0 Å into the amorphous InGaZnO₄ from interface 2, amorphous InGaZnO₄ over amorphous HfO₂; in charge −1, 0.9 Å into the amorphous InGaZnO₄ from interface 2, amorphous InGaZnO₄ over amorphous HfO₂ (started beside O204)", "HSE06": 4.08, "HISS": 4.65, "TASK": 3.4, "r²SCAN": 3.15}, {"member": "in charge +1, 4.0 Å into the amorphous InGaZnO₄ from interface 2, amorphous InGaZnO₄ over amorphous HfO₂; in charge −1, 4.6 Å into the amorphous InGaZnO₄ from interface 2, amorphous InGaZnO₄ over amorphous HfO₂ (started beside O234)", "note": "In charge −1 the atoms ended in different forms in HSE06 and r²SCAN, so part of their difference is one of structure. In HSE06's charge 0 and −1 the H is no atom or hydride, but still a proton on an anion, and each electron beyond charge +1 lies on the stack's own atoms beside it.", "HSE06": 3.25, "HISS": 3.89, "TASK": 2.71, "r²SCAN": 2.4}, {"member": "in charge +1, 5.8 Å into the amorphous InGaZnO₄ from interface 1, amorphous InGaZnO₄ under amorphous HfO₂; in charge −1, 6.5 Å into the amorphous InGaZnO₄ from interface 2, amorphous InGaZnO₄ over amorphous HfO₂ (started beside O253)", "HSE06": 3.42, "HISS": 4.02, "TASK": 2.56, "r²SCAN": 2.49}]}, {"quantity": "the formation energy of charge +1, in eV, with atoms exchanged with their elements and the Fermi level at the valence edge of amorphous InGaZnO₄", "methods_and_checks": ["Plane-wave PAW DFT, with waves that fade out about a cutoff of 510 eV and end at 561, the one k-point (¼, ¼, ¼) and 0.01 eV of Gaussian smearing. The meta-GGA r²SCAN and the screened hybrid HSE06 each relaxed all the atoms, at a fixed lattice. Each cell is a periodic stack of 200 to 350 atoms or so, and a charge's images are corrected for in a model of layered dielectrics. Each charge has the lowest form that a search found near that site with the charge kept at the defect. Where a level lies outside the stack's gap, one of its charges is only metastable, and may lie several eV over a form that gives its carrier to the bands. A layer's band edges are calculated apart, in the same functional on a k-mesh, and lined up by the potential at its inner atoms. They are the bulk material's, and lack a thin layer's confinement, though a monolayer's are those of the lone sheet. A crystal's have r²SCAN's shift from spin–orbit coupling, which nothing else has, and a glass's lie in the tails of its bands. Against 10 measured levels of dangling bonds at Si and SiC under SiO₂, HSE06 was 0.58 eV off on average (28% of the gap). That failed our check, as it did no better between like cases than predicting no change. On Si its +1/0 levels were on average 0.31 eV too low (28%), and its 0/−1 levels 0.13 eV too high (12%). On SiC those of a C adatom over a second-layer C, which may not be the measured centre, were 2.01 eV too high (62%). Against 46 measured levels of main-group defects in bulk crystals, placed in the middle of such stacks' channels, HSE06 gave a value for 43, and was 0.13 eV off on average (7% of the gap). That missed our marks, but beat predicting no change between like cases. Against 24 measured levels of transition metals placed likewise, HSE06 was 0.18 eV off on average (13% of the gap). That passed our check. Against 9 measured levels in insulators, which are less surely assigned, HSE06 gave a value for 7, and was 0.54 eV off on average (8% of the insulator's calculated gap), mostly too low. That missed our marks, but beat predicting no change between like cases. Against 36 measured valence offsets at insulators, HSE06 was 0.73 eV off on average (36% of their size), mostly too low. That missed our marks, but beat predicting no change between like cases. HSE06's isotropic hyperfine couplings were a median of 22% from 9 measured ones. That missed our marks, but beat predicting no change between like cases."], "members": [{"member": "5.6 Å into the amorphous HfO₂ from interface 2, amorphous InGaZnO₄ over amorphous HfO₂ (started beside O254)", "HSE06": -3.27, "HISS": -3.91, "r²SCAN": -2.3}, {"member": "3.7 Å into the amorphous HfO₂ from interface 2, amorphous InGaZnO₄ over amorphous HfO₂ (started beside O186)", "HISS": -3.87, "r²SCAN": -2.36}, {"member": "3.3 Å into the amorphous HfO₂ from interface 2, amorphous InGaZnO₄ over amorphous HfO₂ (started beside O244)", "HSE06": -3.13, "HISS": -3.73, "r²SCAN": -2.2}, {"member": "1.0 Å into the amorphous InGaZnO₄ from interface 2, amorphous InGaZnO₄ over amorphous HfO₂ (started beside O204)", "HSE06": -3.69, "HISS": -4.28, "r²SCAN": -2.79}, {"member": "1.0 Å into the amorphous InGaZnO₄ from interface 2, amorphous InGaZnO₄ over amorphous HfO₂ (started beside O107)", "HSE06": -3.69, "HISS": -4.28, "r²SCAN": -2.79}, {"member": "1.0 Å into the amorphous InGaZnO₄ from interface 2, amorphous InGaZnO₄ over amorphous HfO₂ (started beside O133)", "note": "In HSE06 these atoms have left their sites in the clean stack, by up to 1.7 Å: in charge −1, O98. The energies and levels of such a charge include that rearrangement. In charge −1 the atoms ended in different forms in HSE06 and r²SCAN, so part of their difference is one of structure.", "HSE06": -3.69, "HISS": -4.28, "r²SCAN": -2.8}, {"member": "4.0 Å into the amorphous InGaZnO₄ from interface 2, amorphous InGaZnO₄ over amorphous HfO₂ (started beside O234)", "note": "In charge −1 the atoms ended in different forms in HSE06 and r²SCAN, so part of their difference is one of structure. In HSE06's charge 0 and −1 the H is no atom or hydride, but still a proton on an anion, and each electron beyond charge +1 lies on the stack's own atoms beside it.", "HSE06": -3.58, "HISS": -4.13, "r²SCAN": -2.65}, {"member": "5.8 Å into the amorphous InGaZnO₄ from interface 1, amorphous InGaZnO₄ under amorphous HfO₂ (started beside O253)", "HSE06": -3.08, "HISS": -3.75, "r²SCAN": -2.17}]}]}